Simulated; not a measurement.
{"formula": "BaCa3Te4", "space_group": "P6_3/mmc", "property": "relaxed structure and formation energy", "method": {"name": "r²SCAN+rVV10", "program": "dft", "known_error": "On compounds with a large volume per atom in our tests, it missed measured formation enthalpies by 0.06 eV per atom and volumes by 1.7% on average. Its competing phases and elements may have used any of our builds. Put on one zero, their energies agreed within 0.13 meV per atom in nine of ten, but about one magnetic run in fifty ended in another state."}, "notes": ["A learned potential took the relaxation's first steps, and DFT finished it. No distortion of lower symmetry was looked for, except any that an order of spins or orbitals brings, so the crystal may be unstable against one.", "The values with spin–orbit coupling rest on a further run, with no atom moved. All the others leave it out.", "The hull is built from a list of measured and predicted phases of these elements, in the same method. Most of those were relaxed by a learned potential and then loosely by DFT, which in a few left the potential's cell as it was.", "A label such as Ca1 counts that element's sites, in the structure's order.", "The formation energy is relative to bcc Ba, fcc Ca and trigonal Te.", "Our list of phases has no other structure of this formula, so none was compared.", "The gap in r²SCAN+rVV10 is typically 20 to 30% too narrow, by our tests.", "With spin–orbit coupling a gap in r²SCAN+rVV10 is usually too narrow, so it needn't be nearer the real one than the gap without."], "values": {"formation_energy_eV_per_atom": -1.943, "energy_above_hull_meV_per_atom": 31, "cohesive_energy_eV_per_atom": 4.3, "band_gap_eV": 1.68, "gap_is_direct": false, "least_direct_gap_eV": 2.61, "density_g_per_cm3": 4.63, "volume_Å3_per_atom": 34.45, "magnetic_order": "none", "formation_energy_with_spin_orbit_eV_per_atom": -1.934, "band_gap_with_spin_orbit_eV": 1.49, "least_direct_gap_with_spin_orbit_eV": 2.43, "dimensions_of_bonding": 3, "is_polar": false, "nearest_neighbours_Å": {"Ca–Te": 3.19, "Ba–Te": 3.45}, "neighbours": {"Ba": "6 Te at 3.45 Å [BaTe₆ trigonal prism]", "Ca1": "6 Te at 3.20 Å [CaTe₆ octahedron]", "Ca2": "6 Te (3 at 3.19 and 3 at 3.20 Å) [CaTe₆ octahedron]", "Te1": "3 Ca at 3.19 Å and 3 Ba at 3.45 Å", "Te2": "6 Ca at 3.20 Å"}, "lowest_mixture_of_other_formulas": [{"formula": "CaTe", "space_group": "Fm-3m", "share_of_atoms": 0.75, "formation_energy_eV_per_atom": -1.927, "structure_is_from": "the Materials Project"}, {"formula": "BaTe", "space_group": "Fm-3m", "share_of_atoms": 0.25, "formation_energy_eV_per_atom": -2.114, "structure_is_from": "the Materials Project"}], "energy_above_that_mixture_meV_per_atom": 31}, "structure": {"cell": {"a": 4.573, "c": 30.438}, "sites": [["Ba", "2c", "1/3", "2/3", 0.25], ["Ca", "2a", 0, 0, 0], ["Ca", "4f", "1/3", "2/3", 0.6185], ["Te", "4e", 0, 0, 0.1772], ["Te", "4f", "1/3", "2/3", 0.0593]], "relaxed_in": "r²SCAN+rVV10", "before_relaxation": {"source": "a calculated one from the Alexandria database", "space_group": "P6_3/mmc", "cell": {"a": 4.616, "c": 30.645}, "sites": [["Ba", "2c", "1/3", "2/3", 0.25], ["Ca", "2a", 0, 0, 0], ["Ca", "4f", "1/3", "2/3", 0.6185], ["Te", "4e", 0, 0, 0.1771], ["Te", "4f", "1/3", "2/3", 0.0592]]}}, "notes_on_the_results": {"notes": ["Through its 6 Te, Ba shares edges with 6 Ba and 6 Ca, and corners with 6 Ca. Through its 6 Te, Ca1 shares edges with 12 Ca, and corners with 6 Ca (Ca–Te–Ca 180°). Through its 6 Te, Ca2 shares edges with 3 Ba and 9 Ca, and corners with 3 Ba and 3 Ca (Ca–Te–Ca 180°).", "The relaxed crystal is itself among the listed phases, one from Alexandria.", "No moments survive from a start with parallel spins.", "The band gap is indirect, from Γ to M. The least direct gap lies at M."]}, "run_times": {"relaxation_and_ground_state": ["The learned potential PET-MAD, first guess at the structure, which DFT may not use (16 atoms): 12 s on 4 vCPUs (AMD EPYC).", "r²SCAN+rVV10 single point, 3 runs (16 atoms): from 13 s (25 k-points) to 32 s (128 k-points) on 4 vCPUs (AMD EPYC), summing to 71 s.", "r²SCAN+rVV10 relaxation (16 atoms, 25 k-points, 4 steps): 9 s on 16 vCPUs (AMD EPYC).", "r²SCAN+rVV10 single point with band energies, 2 runs (16 atoms, 25 k-points, bands at 30 k-points): 11 to 16 s each on 16 vCPUs (AMD EPYC).", "r²SCAN+rVV10+SOC single point with band energies, 2 runs (16 atoms, 25 k-points): 22 s (with a search for the band edges over many further k-points) and 30 s (bands at 9 k-points) on 16 vCPUs (AMD EPYC).", "Together these used 29 vCPU-minutes."]}}